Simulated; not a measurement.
{"property": "hyperfine couplings of a paramagnetic defect, as ESR and ENDOR would see them", "host": "diamond", "formula": "C", "defect": "an interstitial H", "symbol": "H_i", "charge": 0, "spin_S": "1/2", "method": "Every coupling is calculated by DFT, and not measured, in the plane-wave PAW program VASP 6.6.1 (a patched build), with the tensors as in Szász, Hornos, Marsman and Gali (Phys. Rev. B 88, 075202). Each is under its method's name: the screened hybrid HSE06; DD-PBE0, an unscreened hybrid with a share of 1/ε∞ = 0.173 of exact exchange (with ε∞ from r²SCAN in our DFT code); the meta-GGA r²SCAN; or the GGA PBEsol. With less exact exchange a trapped carrier tends to spread further. The cell has 216 sites, on r²SCAN's lattice from our DFT code, with the Γ point alone, a cutoff of 400 eV and the PAW files C and H. The starting structure and the spin came from an earlier search over sites, shapes and spins, in r²SCAN and HSE06 in our DFT code. HSE06 relaxed it at that spin, aiming at forces under 0.05 eV/Å. Each method was then made self-consistent at that one structure and spin, from HSE06's orbitals. The contact term includes VASP's perturbative term for the core's polarisation at C, which VASP finds with a GGA's potential in every method. The calculation is scalar-relativistic, with no spin–orbit coupling, and so has no g shift and no orbital term. It has no vibrations either. Nuclear spins, moments and abundances are from EasySpin's table, after Stone (IAEA INDC(NDS)-0658 and 0650).", "lab_check": "For nuclei other than transition-metal guests' own, the method passed its check against 73 measured couplings of 45 centres: HSE06's median error in a coupling's size was 7%, with 65 within 30%. DD-PBE0's was 7%, r²SCAN's 10% and PBEsol's 19%. HSE06's median error in 16 measured quadrupole couplings' sizes was 8%, and 58 of 71 centres had the point group of their source's model. Signs weren't checked, and many of the measured values were read from abstracts or from others' tables. Another 8 measured centres have no finished calculation.", "known_error": "In tests in HSE06 on a few centres, the largest coupling of the atom with the most spin changed by up to 7% in a cell twice as large (5 centres, in SiC, AlN, Si₃N₄ and HfO₂), by up to 3% with a higher cutoff and finer grids (9 centres), and by under 1% when relaxed further (10). In the first two of those tests, weaker couplings changed by up to 11% and 6%. All of those were at the Γ point. For five more centres in smaller cells of InGaZnO₄, In₂O₃ and ZnO, three of them at a mean-value point, the higher cutoff and finer grids changed none by over 4%. In narrower gaps the spin reaches further, and the errors are larger: for Se⁺ in Si, in PBEsol, 512 sites on a mesh changed the nearest Si's coupling by about 20%, and a weaker one by over a factor of two. Each PAW file was tested on a few small radicals or free ions, against all-electron X2C in PySCF in the same functional, with the coupling's operator by our own code. Each isotope below has VASP's error in a for the worst test with s-like spin, and for the worst with pure p or d spin, whose a comes from polarisation alone, where there was such a test. Those errors are percentages of the all-electron HSE06 value, and a positive one lies on the side away from zero. With p or d spin, much of r²SCAN's and PBEsol's difference from HSE06 in a is this error in the core's treatment, so b and the atoms' spins compare the functionals more fairly. The field gradients weren't tested in that way. Quadrupole couplings of B, Zn, Ga, Ge and In may be somewhat off. Searching 61 defects again, with three times the random moves, found a lower state at 7 of their 183 stable charges (4%).", "definitions": "Couplings are for H = S·A·I, with the state's whole spin S, and include the sign of the isotope's magnetic moment. The isotropic part a is the contact term. The axial part b is half of the dipolar principal value of largest size, so an axial tensor has a + 2b along its axis and a − b across it. At g = 2, 28.0 MHz splits a line by 1 mT. Vzz is the electric field gradient's principal value of largest size, and η is |Vxx − Vyy|/|Vzz|. In the methods other than HSE06, b and Vzz are from the principal values whose axes lie nearest to HSE06's. An atom's spin is the net spin, in electrons, of all the space that is nearer to it than to any other atom, so a vacancy's is shared among its neighbours. The parts by angular momentum are those within its PAW sphere, which misses much of a diffuse orbital and can take in some of a neighbour's. Places are in Å from the defect's middle. They and the axes are in the Cartesian frame of the primitive cell below. A small v is a vacancy.", "structure_in_HSE06": {"in_words": "One H lies between the sites, with 2 C at 1.13 Å. Of the host's other atoms, these have drawn apart: C–C from 1.54 to 2.26 Å.", "atoms_as_element_x_y_z_spin": ["H 0.00 0.00 0.00 0.11", "C 0.65 0.65 -0.65 0.34", "C -0.65 -0.65 0.65 0.34", "C 1.39 -0.41 -1.39 0.00", "C -1.39 0.41 1.39 0.00", "C 1.39 1.39 0.41 0.00", "C -1.39 -1.39 -0.41 0.00", "C -0.41 1.39 -1.39 0.00", "C 0.41 -1.39 1.39 0.00"]}, "spin_on_all_atoms_by_element": {"HSE06": {"C": 0.89, "H": 0.11}, "DD-PBE0": {"C": 0.89, "H": 0.11}, "r²SCAN": {"C": 0.89, "H": 0.11}, "PBEsol": {"C": 0.89, "H": 0.12}}, "isotopes": {"¹H": {"I": "1/2", "γ/2π_MHz/T": 42.577, "natural_abundance_percent": 99.9885, "tests_on_radicals": {"with s-like spin": {"all_electron_a_in_HSE06_MHz": 1440, "VASP's_error_percent": {"HSE06": 0, "r²SCAN": 1, "PBEsol": 0}}}}, "¹³C": {"I": "1/2", "γ/2π_MHz/T": 10.708, "natural_abundance_percent": 1.07, "tests_on_radicals": {"with s-like spin": {"all_electron_a_in_HSE06_MHz": 288, "VASP's_error_percent": {"HSE06": 1, "r²SCAN": 9, "PBEsol": 5}}, "with pure p spin": {"all_electron_a_in_HSE06_MHz": 83.2, "VASP's_error_percent": {"HSE06": 5, "r²SCAN": 40, "PBEsol": 19}}, "VASP's_error_in_b_in_HSE06_percent": 3}}}, "about_the_shells": "No symmetry was imposed on the runs. The approximate point group has those of the crystal's operations that keep the nearby atoms within 0.07 Å (0.2 Å in a flexible network, if its bonds match), and the main spins and their couplings within 15%, in HSE06 or on a mesh if one was run. Spins and tensors are averaged over it, since the supercell and its k-point often have less symmetry than the defect. Where they split like nuclei by more than that, the group found is too low. A shell is the nuclei of one element that lie about as far from the defect's middle and whose principal values match within about 5% of the largest, by symmetry or by chance. Its values are their mean, and its place, neighbours and axis are those of one of them. Only the defect's own atoms, those with the most spin and the most strongly coupled are given, and none that lies nearly as close to the defect's image in the next cell. The values are for one frozen structure, whose spin can be gathered on fewer atoms than ESR finds. A real centre that hops or tunnels between like distortions shows their average, and one on another of the host's sites may differ.", "approximate_point_group": "D3d", "shells": [{"nucleus": "¹H", "count": 1, "role": "the defect's own", "place_Å": "0.00 0.00 0.00", "from_the_nearest_atom_with_the_most_spin_Å": 1.13, "neighbours": "2 C at 1.13 Å", "spin_on_each_atom": {"HSE06": 0.113, "DD-PBE0": 0.113, "r²SCAN": 0.107, "PBEsol": 0.115}, "spin_in_its_sphere_in_HSE06": {"s": -0.023, "p": 0.063}, "isotropic_a_MHz": {"HSE06": -119, "DD-PBE0": -105, "r²SCAN": -110, "PBEsol": -55.0}, "axial_b_MHz": {"HSE06": 78.7, "DD-PBE0": 76.6, "r²SCAN": 77.7, "PBEsol": 68.9}, "principal_values_in_HSE06_MHz": [-197, -197, 38.8], "axis_of_b_in_HSE06": "0.58 0.58 -0.58"}, {"nucleus": "¹³C", "count": 2, "role": "the one with the most spin in HSE06", "place_Å": "0.65 0.65 -0.65", "neighbours": "1 H at 1.13 Å and 3 C at 1.48 to 1.49 Å", "spin_on_each_atom": {"HSE06": 0.34, "DD-PBE0": 0.332, "r²SCAN": 0.338, "PBEsol": 0.305}, "spin_in_its_sphere_in_HSE06": {"s": 0.026, "p": 0.279}, "isotropic_a_MHz": {"HSE06": 129, "DD-PBE0": 119, "r²SCAN": 146, "PBEsol": 92.6}, "core's_part_of_a_in_HSE06_MHz": -61.8, "axial_b_MHz": {"HSE06": 52.0, "DD-PBE0": 51.1, "r²SCAN": 53.0, "PBEsol": 47.0}, "principal_values_in_HSE06_MHz": [233, 77.0, 77.0], "axis_of_b_in_HSE06": "0.58 0.58 -0.58"}, {"nucleus": "¹³C", "count": 6, "place_Å": "-2.27 -2.27 0.46", "from_the_nearest_atom_with_the_most_spin_Å": 2.29, "neighbours": "4 C at 1.52 to 1.55 Å", "spin_on_each_atom": {"HSE06": 0.016, "DD-PBE0": 0.016, "r²SCAN": 0.016, "PBEsol": 0.016}, "spin_in_its_sphere_in_HSE06": {"s": 0.003, "p": 0.007}, "isotropic_a_MHz": {"HSE06": 19.5, "DD-PBE0": 19.3, "r²SCAN": 21.0, "PBEsol": 18.7}, "core's_part_of_a_in_HSE06_MHz": -0.99, "axial_b_MHz": {"HSE06": 1.72, "DD-PBE0": 1.71, "r²SCAN": 1.74, "PBEsol": 1.63}, "principal_values_in_HSE06_MHz": [23.0, 18.0, 17.6], "axis_of_b_in_HSE06": "0.62 0.62 -0.47"}, {"nucleus": "¹³C", "count": 6, "place_Å": "0.41 -1.39 1.39", "from_the_nearest_atom_with_the_most_spin_Å": 1.48, "neighbours": "4 C at 1.48 to 1.55 Å", "spin_on_each_atom": {"HSE06": -0.005, "DD-PBE0": -0.004, "r²SCAN": -0.007, "PBEsol": 0.001}, "spin_in_its_sphere_in_HSE06": {"s": -0.003, "p": -0.011}, "isotropic_a_MHz": {"HSE06": -16.3, "DD-PBE0": -14.8, "r²SCAN": -16.5, "PBEsol": -10.3}, "core's_part_of_a_in_HSE06_MHz": 2.16, "axial_b_MHz": {"HSE06": 0.63, "DD-PBE0": 0.7, "r²SCAN": 0.69, "PBEsol": 0.88}, "principal_values_in_HSE06_MHz": [-17.5, -16.4, -15.0]}, {"nucleus": "¹³C", "count": 6, "place_Å": "-0.44 3.14 -3.14", "from_the_nearest_atom_with_the_most_spin_Å": 3.68, "neighbours": "4 C at 1.52 to 1.54 Å", "spin_on_each_atom": {"HSE06": 0.007, "DD-PBE0": 0.007, "r²SCAN": 0.007, "PBEsol": 0.007}, "spin_in_its_sphere_in_HSE06": {"s": 0.001, "p": 0.003}, "isotropic_a_MHz": {"HSE06": 8.44, "DD-PBE0": 8.55, "r²SCAN": 9.56, "PBEsol": 9.33}, "core's_part_of_a_in_HSE06_MHz": -0.56, "axial_b_MHz": {"HSE06": 0.84, "DD-PBE0": 0.84, "r²SCAN": 0.91, "PBEsol": 0.84}, "principal_values_in_HSE06_MHz": [10.1, 7.66, 7.53], "axis_of_b_in_HSE06": "-0.55 0.59 -0.59"}, {"nucleus": "¹³C", "count": 12, "place_Å": "2.22 -1.32 -0.45", "from_the_nearest_atom_with_the_most_spin_Å": 2.53, "neighbours": "4 C at 1.54 to 1.56 Å", "spin_on_each_atom": {"HSE06": 0.005, "DD-PBE0": 0.005, "r²SCAN": 0.005, "PBEsol": 0.005}, "spin_in_its_sphere_in_HSE06": {"s": 0.001, "p": 0.002}, "isotropic_a_MHz": {"HSE06": 5.88, "DD-PBE0": 5.8, "r²SCAN": 6.47, "PBEsol": 5.58}, "core's_part_of_a_in_HSE06_MHz": -0.38, "axial_b_MHz": {"HSE06": 0.81, "DD-PBE0": 0.8, "r²SCAN": 0.82, "PBEsol": 0.75}, "principal_values_in_HSE06_MHz": [7.49, 5.15, 5.01], "axis_of_b_in_HSE06": "0.83 -0.52 0.19"}], "agreement_between_methods": {"about": "Each is against HSE06. The overlap is 1 − Σ|s − s′|/Σ(|s| + |s′|) over all atoms, and is 1 where their spins are the same. The counts and the mean are over the shells above that have a principal value of 5 MHz or more in HSE06, and the mean is of the changes' sizes, in the principal value whose axis lies nearest to that of HSE06's largest.", "DD-PBE0": {"overlap_of_the_atoms'_spins": 0.99, "shells_with_the_same_sign_of_a": "6 of 6", "same_strongest_shell": true, "mean_change_in_the_largest_principal_value_percent": 4}, "r²SCAN": {"overlap_of_the_atoms'_spins": 0.98, "shells_with_the_same_sign_of_a": "6 of 6", "same_strongest_shell": true, "mean_change_in_the_largest_principal_value_percent": 7}, "PBEsol": {"overlap_of_the_atoms'_spins": 0.93, "shells_with_the_same_sign_of_a": "6 of 6", "same_strongest_shell": true, "mean_change_in_the_largest_principal_value_percent": 18}}, "host_crystal": {"space_group": "Fd-3m", "primitive_cell_Å": ["0.0000 1.7799 -1.7799", "-1.7799 -1.7799 0.0000", "0.0000 1.7799 1.7799"], "supercell_matrix": [[-3, 0, 3], [-3, 0, -3], [-3, -6, -3]], "nearest_image_Å": 10.7}, "run_times": ["a rough start in PBEsol or PBEsol+U, an HSE06 relaxation, and the couplings in HSE06 and then in the three other methods, in VASP (217 atoms): 1,449 s on 16 vCPUs (AMD EPYC)."]}